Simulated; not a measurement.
{"formula": "(NH4)2PaF7", "space_group": "P2_1/c", "property": "orbital make-up of the electronic states", "method": {"name": "r²SCAN+rVV10, with Löwdin's projections of the states", "program": "our DFT code", "known_error": "In our tests on 61 crystals, our DFT code and VASP agreed within 0.05 eV on a centre and 1 point on a share nine times in ten, but another choice of orbitals often changes a share by 10 to 60% of itself, and typically moves a centre by 0.1 eV, or by 0.3 for an early metal's d and 0.7 for a metal's p."}, "notes": ["Our DFT code projects the states on free atoms' orbitals, made orthogonal by Löwdin's method, and our own script averages over energy, so counts and shares are approximate.", "A shell's centre is the mean energy of the middle 80% of its filled states, over all its element's atoms, and its marks are the means around their 10% and 90% points. Its count includes its share of the bonds, so a formally empty shell has one too.", "What a shell has below the lowest energy that is counted, as in the 2s bands of N, O and F, is left out, so its count can be short.", "Energies are from the valence-band top, and states are counted down to −12 eV. A shell may have gaps between its marks, so its centre is a mean and needn't be a level. Weight in a distant band can pull a mark far out, and the centre too.", "In reality the 5f states of Pa are much changed by spin–orbit coupling and by correlation, which are left out, so their figures are only a rough guide.", "The shares of the highest filled and the lowest empty state are means over any states that are degenerate with them. Those within 0.3 eV can differ, since a flatter band nearby can outweigh that state.", "The rest of the states lies in shells that aren't named, such as most elements' outer s, or in no orbital, as between the atoms. Most metals' empty p shells aren't projected on, so their neighbours' counts and shares take in part of that weight.", "The d shell of Pa is wide enough to take in part of the neighbours' states, so its weight in the filled states can be too high.", "The remaining notes are on the crystal's structure and ground state.", "Few compounds of Pa have been made, so a missing competing phase is likelier than usual.", "Where empty 5f levels set the gap, that in r²SCAN+rVV10 can be far narrower than a hybrid functional's, and we haven't tested it against measurement.", "With spin–orbit coupling a gap in r²SCAN+rVV10 is usually too narrow, so it needn't be nearer the real one than the gap without."], "caution": "The crystal's structure or ground state is in some doubt; see the notes after the results.", "structure": {"cell": {"a": 8.069, "b": 6.838, "c": 11.717, "beta": 90.36}, "sites": [["N", "4e", 0.0567, 0.0356, 0.3283], ["N", "4e", 0.4355, 0.5162, 0.1698], ["H", "4e", 0.0287, 0.5578, 0.1085], ["H", "4e", -0.0012, 0.0504, 0.2508], ["H", "4e", 0.1082, 0.6015, 0.8342], ["H", "4e", 0.1489, 0.1384, 0.336], ["H", "4e", 0.3491, 0.5937, 0.2157], ["H", "4e", 0.3756, 0.0918, 0.6252], ["H", "4e", 0.5203, 0.0422, 0.7262], ["H", "4e", 0.4951, 0.6105, 0.1164], ["Pa", "4e", 0.2473, 0.5246, 0.4951], ["F", "4e", 0.0001, 0.5781, 0.5943], ["F", "4e", 0.1856, 0.2461, 0.0783], ["F", "4e", 0.2016, 0.6652, 0.019], ["F", "4e", 0.2065, 0.6638, 0.3246], ["F", "4e", 0.3156, 0.1923, 0.8657], ["F", "4e", 0.3284, 0.5786, 0.6673], ["F", "4e", 0.4911, 0.6647, 0.4551]], "relaxed_in": "r²SCAN+rVV10", "starting_structure": "a measured one from the Crystallography Open Database"}, "values": {"filled_shells": {"N 2p": {"electrons_per_atom": 4.2, "centre_eV": -5.25, "lower_mark_eV": -5.5, "upper_mark_eV": -3.1}, "H 1s": {"electrons_per_atom": 0.4, "centre_eV": -5.33, "lower_mark_eV": -5.5, "upper_mark_eV": -4.8}, "Pa 6d": {"electrons_per_atom": 1.3, "centre_eV": -2.73, "lower_mark_eV": -3.5, "upper_mark_eV": -1.7}, "Pa 5f": {"electrons_per_atom": 1.2, "centre_eV": -1.66, "lower_mark_eV": -2.6, "upper_mark_eV": -0.7}, "F 2p": {"electrons_per_atom": 5.5, "centre_eV": -1.36, "lower_mark_eV": -2.9, "upper_mark_eV": -0.3}}, "shares_within_0.3_eV_of_the_valence_band_top_percent": {"F 2p": 94, "N 2p": 1, "Pa 5f": 1, "the rest": 4}, "shares_within_0.3_eV_of_the_conduction_band_bottom_percent": {"Pa 5f": 91, "F 2p": 6, "the rest": 2}, "shares_of_the_highest_filled_state_percent": {"F 2p": 93, "Pa 5f": 1, "the rest": 5}, "shares_of_the_lowest_empty_state_percent": {"Pa 5f": 94, "F 2p": 5, "the rest": 1}}, "ground_state": {"method": "r²SCAN+rVV10", "program": "our DFT code", "energy_above_hull_meV_per_atom": 0, "magnetic_order": "none"}, "notes_on_the_results": {"notes": ["The remaining notes are on the crystal's structure and ground state.", "The ground state's band edges weren't searched for again with spin–orbit coupling, so its gap with that may be too wide."]}, "run_times": {"this_property": ["Our DFT code, r²SCAN+rVV10 single point with density of states (72 atoms, 36 k-points, 280-point k-mesh for the density of states): 2.8 min on 16 vCPUs (AMD EPYC)."]}}